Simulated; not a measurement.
{"material": "amorphous SiO₂/largely crystalline HfO₂ with an oxide layer of 50% Ra and 50% Th", "family": "dipole layers between amorphous silica and largely crystalline hafnia", "design": {"dopant": "Ra", "codopant": "Th", "share": 50}, "added_cations_1e14_per_cm2": {"Ra": 3.63, "Th": 3.63}, "method": "Learned potentials made this structure. NEP89 quenched the two films, and PET-MAD relaxed them, and then, with every mass set to 25 u, melted the middle of the stack at 5000 K, held it at 3200 K for 4.5 ps, cooled it to 1400 K in 9 ps and then to 100 K, and relaxed it. r²SCAN at 500 eV (PAW, Γ point, dipole correction) then relaxed it for up to 12 steps, towards 0.12 eV/Å. Atoms tagged 0 stayed where the potentials put them, and those tagged 2 moved as one body. The undoped stacks' and crystalline oxides' values were calculated beforehand in the DFT code, with the same PAW files. A threshold shift is the vacuum step of a blank, which is the same stack with a layer of HfO₂, less this stack's.", "check_against_measurements": "This method missed its check: for six elements, differences between mean shifts were 0.32 V off, where 0.25 was allowed and predicting no change gives 0.44. That supports a large change's direction, and not its size. The other quantities are unchecked. No measured shift was compared for Ra. No measured shift was compared for Th.", "limits": "There is no silicon channel, gate metal or fixed charge, and the layer was put at the interface by hand. The potentials have no explicit long-range electrostatics. PET-MAD's energies favour large dipoles more than r²SCAN's do, so it probably exaggerates differences between layers. The slab's free faces can set its gap. The melt's height is fixed by an assumed volume for each oxide, which the added thickness mostly repeats.", "note": "This is one small glass. Its step scatters from glass to glass by 0.6 to 1.2 V, depending on the layer, so only the mean of many is a prediction. A state's shares are as the DFT code divides it among the atoms, and another division would give other shares.", "zero_of_the_shifts": "The blank only adds HfO₂ to HfO₂, which should shift nothing, yet its vacuum step lies 0.26 ± 0.05 V from that of the stack with no layer, for an unknown cause. So the zero of these shifts is unsure by about that much, and those from the blank were mostly more negative than the measured ones.", "threshold_shift_of_all_cells_V": {"mean": -0.759, "standard_error": 0.076, "cells": 128, "mean_from_the_stack_with_no_layer": -0.494}, "r2SCAN": {"vacuum_step_hafnia_less_silica_eV": -0.868, "slab_gap_eV": 3.904, "highest_filled_state_shares": {"O": 0.94, "Si": 0.05, "Hf": 0.0, "Th": 0.01, "Ra": 0.01}, "lowest_empty_state_shares": {"O": 0.51, "Si": 0.02, "Hf": 0.05, "Th": 0.31, "Ra": 0.11}, "threshold_shift_V": -0.677, "largest_force_left_eV_per_angstrom": 0.117, "dopants": {"Ra": {"effective_coordination_number": 5.59, "oxygen_bond_angstrom": 2.784, "share_of_its_oxygens_on_Si": 0.59, "share_of_its_oxygens_on_Hf": 0.36}, "Th": {"effective_coordination_number": 5.58, "oxygen_bond_angstrom": 2.31, "share_of_its_oxygens_on_Si": 0.28, "share_of_its_oxygens_on_Hf": 0.56}}, "Si_O_Si_bridges": 43, "oxygens_on_one_Si": 10, "O_O_bonds": 0}, "structure_from_the_learned_potentials": {"cell_angstrom": [10.5, 10.5, 30.0], "elements": "O Si Si Si O O O Si O O O O O O O Si O O Si Si O O Si O O Si O O Si O Si O Si O Si O O O Si O O O O O Si Si O O O Si O O O O Si O O Si O O O O O Si O Si O Si Si Si O O O O O Hf O Hf O O Hf Hf Hf Hf Hf O O O Hf O O O O Hf O Hf O O O O O O O O O O O O O Hf O Hf Hf O Hf Hf O O O O Hf Hf O O O Hf O O Hf O Hf Hf Hf O O O Hf O O O O Hf O O O O O Th Ra O O Th O O O O Th Ra O O Ra Ra O Th", "tags": "11101010011010101100010010001110100001111110111101101010100001010011101011112111111121212122222122121222122212212221111121112221112222112212212111111111111111111111", "positions_angstrom": [[9.371, 9.325, 13.156], [6.231, 9.148, 10.46], [2.084, 5.728, 11.338], [6.634, 8.382, 7.516], [3.086, 6.495, 19.698], [3.826, 2.789, 8.831], [7.419, 8.694, 11.483], [9.465, 2.589, 8.284], [0.504, 2.255, 7.82], [8.96, 6.42, 12.983], [1.561, 6.6, 10.072], [0.215, 10.23, 7.778], [5.068, 8.046, 10.715], [9.564, 5.928, 6.097], [5.745, 0.157, 10.796], [0.152, 10.073, 6.142], [10.342, 1.464, 12.2], [6.375, 2.723, 10.654], [8.408, 1.641, 5.847], [4.251, 2.934, 7.292], [5.741, 6.997, 7.518], [5.671, 1.513, 13.072], [5.97, 5.375, 7.439], [7.142, 5.053, 6.376], [6.749, 5.036, 11.803], [5.689, 0.572, 6.11], [8.088, 7.968, 6.973], [10.138, 7.206, 8.407], [10.056, 1.141, 10.678], [9.746, 3.886, 12.904], [6.164, 4.338, 10.439], [8.391, 1.663, 7.482], [3.559, 3.395, 10.319], [6.766, 9.087, 8.959], [2.854, 0.858, 6.155], [1.548, 0.157, 5.483], [4.211, 0.313, 5.44], [1.047, 0.849, 10.012], [10.454, 6.827, 9.917], [4.766, 4.593, 13.724], [4.578, 4.622, 10.544], [10.068, 8.054, 10.892], [2.214, 4.166, 10.807], [4.683, 4.481, 6.992], [9.836, 5.383, 12.208], [4.436, 7.715, 12.187], [5.551, 6.993, 13.183], [9.358, 2.35, 9.874], [3.076, 2.492, 6.23], [8.854, 1.976, 15.974], [9.739, 5.49, 10.56], [6.43, 4.784, 8.875], [2.546, 8.123, 15.382], [9.149, 4.119, 7.888], [6.122, 5.438, 13.295], [2.651, 0.53, 7.765], [0.958, 5.724, 12.515], [9.586, 7.378, 6.874], [9.504, 0.503, 5.449], [8.792, 3.213, 5.449], [6.974, 1.133, 5.259], [3.908, 2.146, 11.333], [6.045, 9.573, 6.604], [5.492, 1.604, 11.48], [5.433, 1.809, 7.146], [8.686, 4.574, 6.394], [9.106, 10.365, 10.659], [9.016, 9.039, 11.636], [0.054, 2.554, 13.378], [1.196, 0.878, 8.399], [7.375, 1.318, 15.899], [10.424, 8.464, 5.976], [8.345, 2.603, 21.007], [6.717, 7.91, 19.142], [2.746, 0.822, 15.49], [8.246, 6.662, 19.294], [10.195, 1.372, 22.926], [2.939, 4.637, 20.733], [4.719, 10.433, 20.738], [1.43, 7.964, 21.115], [5.843, 1.198, 17.455], [10.138, 3.931, 20.675], [10.27, 9.044, 20.6], [6.422, 9.367, 20.547], [6.695, 5.151, 24.315], [0.976, 5.301, 20.112], [4.946, 9.103, 24.679], [9.904, 3.157, 18.92], [4.946, 7.735, 23.209], [1.613, 6.041, 17.01], [3.191, 3.901, 22.729], [6.695, 6.619, 22.92], [10.198, 3.9, 22.732], [10.194, 5.15, 24.317], [3.193, 1.371, 22.924], [8.649, 1.563, 19.098], [4.942, 3.854, 24.679], [1.448, 9.1, 24.681], [4.938, 5.187, 20.749], [10.194, 6.619, 22.924], [3.967, 1.042, 18.313], [1.447, 3.853, 24.691], [1.444, 1.042, 24.741], [8.445, 1.046, 24.74], [4.829, 6.105, 17.157], [8.441, 6.298, 24.738], [6.702, 3.898, 22.732], [4.946, 1.044, 24.733], [5.066, 2.588, 21.109], [4.946, 2.485, 23.208], [6.702, 9.148, 22.726], [3.501, 1.542, 20.239], [1.444, 7.734, 23.206], [1.444, 6.296, 24.738], [8.446, 7.737, 23.207], [1.334, 6.84, 18.757], [7.003, 5.386, 14.647], [6.587, 5.308, 18.99], [8.484, 5.186, 20.647], [9.991, 7.642, 19.069], [10.195, 10.397, 24.312], [3.164, 8.947, 20.454], [2.117, 0.149, 20.436], [8.422, 8.241, 21.021], [3.197, 6.62, 22.924], [6.697, 10.4, 24.311], [10.197, 9.149, 22.725], [1.783, 8.785, 18.647], [6.585, 3.902, 20.541], [6.986, 0.234, 19.072], [1.444, 2.487, 23.215], [8.447, 2.489, 23.213], [3.194, 10.396, 24.31], [8.45, 3.854, 24.69], [9.821, 1.813, 14.652], [8.35, 6.129, 17.38], [3.194, 5.149, 24.316], [6.699, 1.371, 22.921], [5.148, 2.781, 16.324], [4.947, 6.296, 24.741], [8.448, 9.103, 24.682], [5.038, 6.689, 19.194], [3.194, 9.148, 22.724], [3.235, 3.413, 19.27], [4.018, 9.047, 12.929], [1.533, 2.9, 21.124], [4.992, 7.905, 21.083], [3.431, 6.105, 15.426], [9.804, 6.163, 15.333], [9.78, 0.28, 19.995], [3.279, 6.559, 12.052], [6.761, 4.519, 16.805], [9.532, 1.221, 17.241], [6.879, 2.789, 18.63], [4.303, 8.606, 18.718], [1.628, 2.604, 13.594], [3.826, 2.516, 14.354], [6.772, 9.714, 14.201], [8.77, 3.582, 16.202], [2.707, 4.125, 15.475], [1.505, 2.766, 17.372], [1.584, 9.781, 13.405], [5.334, 10.09, 16.414], [3.208, 9.621, 16.977]]}, "structure_after_r2SCAN": {"cell_angstrom": [10.5, 10.5, 30.0], "elements": "O Si Si Si O O O Si O O O O O O O Si O O Si Si O O Si O O Si O O Si O Si O Si O Si O O O Si O O O O O Si Si O O O Si O O O O Si O O Si O O O O O Si O Si O Si Si Si O O O O O Hf O Hf O O Hf Hf Hf Hf Hf O O O Hf O O O O Hf O Hf O O O O O O O O O O O O O Hf O Hf Hf O Hf Hf O O O O Hf Hf O O O Hf O O Hf O Hf Hf Hf O O O Hf O O O O Hf O O O O O Th Ra O O Th O O O O Th Ra O O Ra Ra O Th", "tags": "11101010011010101100010010001110100001111110111101101010100001010011101011112111111121212122222122121222122212212221111121112221112222112212212111111111111111111111", "positions_angstrom": [[9.455, 9.279, 13.168], [6.291, 9.162, 10.478], [2.138, 5.758, 11.309], [6.634, 8.382, 7.516], [3.212, 6.739, 19.608], [3.826, 2.789, 8.831], [7.471, 8.675, 11.491], [9.465, 2.589, 8.284], [0.504, 2.255, 7.82], [8.979, 6.436, 12.855], [1.632, 6.615, 10.023], [0.215, 10.23, 7.778], [5.093, 8.09, 10.696], [9.564, 5.928, 6.097], [5.832, 0.179, 10.817], [0.152, 10.073, 6.142], [10.299, 1.473, 12.205], [6.434, 2.757, 10.666], [8.408, 1.641, 5.847], [4.251, 2.934, 7.292], [5.741, 6.997, 7.518], [5.727, 1.574, 13.065], [5.97, 5.375, 7.439], [7.142, 5.053, 6.376], [6.806, 5.134, 11.744], [5.689, 0.572, 6.11], [8.088, 7.968, 6.973], [10.138, 7.206, 8.407], [10.054, 1.127, 10.682], [9.833, 3.919, 12.865], [6.198, 4.364, 10.443], [8.391, 1.663, 7.482], [3.583, 3.401, 10.32], [6.766, 9.087, 8.959], [2.854, 0.858, 6.155], [1.548, 0.157, 5.483], [4.211, 0.313, 5.44], [1.048, 0.846, 10.01], [10.52, 6.833, 9.9], [4.905, 4.676, 13.65], [4.608, 4.619, 10.551], [10.143, 8.059, 10.871], [2.242, 4.187, 10.784], [4.683, 4.481, 6.992], [9.898, 5.394, 12.154], [4.46, 7.769, 12.163], [5.607, 7.099, 13.155], [9.355, 2.328, 9.865], [3.076, 2.492, 6.23], [9.02, 2.133, 15.95], [9.827, 5.474, 10.506], [6.43, 4.784, 8.875], [2.586, 8.33, 15.43], [9.149, 4.119, 7.888], [6.227, 5.559, 13.249], [2.651, 0.53, 7.765], [1.008, 5.782, 12.479], [9.586, 7.378, 6.874], [9.504, 0.503, 5.449], [8.792, 3.213, 5.449], [6.974, 1.133, 5.259], [3.965, 2.154, 11.317], [6.045, 9.573, 6.604], [5.55, 1.632, 11.475], [5.433, 1.809, 7.146], [8.686, 4.574, 6.394], [9.131, 10.335, 10.674], [9.077, 8.996, 11.652], [0.161, 2.6, 13.315], [1.196, 0.878, 8.399], [7.557, 1.438, 15.87], [10.424, 8.464, 5.976], [8.468, 2.858, 20.96], [6.841, 8.143, 19.048], [2.802, 1.071, 15.493], [8.363, 6.89, 19.177], [10.325, 1.639, 22.86], [3.076, 4.887, 20.657], [4.856, 10.687, 20.675], [1.558, 8.212, 21.061], [5.997, 1.394, 17.362], [10.272, 4.177, 20.611], [10.384, 9.267, 20.527], [6.551, 9.593, 20.461], [6.825, 5.418, 24.248], [1.1, 5.551, 20.06], [5.076, 9.37, 24.613], [10.022, 3.384, 18.88], [5.077, 8.002, 23.142], [1.688, 6.166, 16.977], [3.321, 4.168, 22.662], [6.825, 6.886, 22.854], [10.328, 4.168, 22.665], [10.325, 5.417, 24.251], [3.323, 1.639, 22.857], [8.776, 1.796, 19.054], [5.072, 4.121, 24.613], [1.578, 9.367, 24.614], [5.07, 5.445, 20.673], [10.324, 6.887, 22.858], [4.123, 1.284, 18.249], [1.577, 4.12, 24.625], [1.574, 1.31, 24.675], [8.575, 1.313, 24.674], [4.945, 6.324, 17.066], [8.571, 6.565, 24.672], [6.832, 4.166, 22.665], [5.076, 1.311, 24.667], [5.19, 2.853, 21.045], [5.076, 2.752, 23.141], [6.832, 9.415, 22.659], [3.64, 1.792, 20.153], [1.574, 8.002, 23.14], [1.574, 6.563, 24.672], [8.576, 8.004, 23.14], [1.447, 7.053, 18.69], [7.116, 5.549, 14.594], [6.708, 5.54, 18.91], [8.622, 5.432, 20.557], [10.11, 7.869, 18.997], [10.325, 10.664, 24.245], [3.295, 9.196, 20.392], [2.253, 0.4, 20.333], [8.536, 8.477, 20.96], [3.327, 6.888, 22.858], [6.827, 10.667, 24.244], [10.327, 9.416, 22.658], [1.894, 9.002, 18.599], [6.716, 4.152, 20.464], [7.111, 0.452, 18.983], [1.574, 2.754, 23.149], [8.577, 2.756, 23.147], [3.324, 10.663, 24.244], [8.58, 4.122, 24.624], [10.023, 1.921, 14.666], [8.468, 6.356, 17.274], [3.324, 5.416, 24.249], [6.829, 1.638, 22.854], [5.327, 2.986, 16.228], [5.077, 6.564, 24.675], [8.578, 9.37, 24.615], [5.156, 6.924, 19.08], [3.324, 9.415, 22.657], [3.377, 3.675, 19.202], [3.988, 9.084, 12.888], [1.666, 3.156, 21.068], [5.125, 8.156, 21.014], [3.47, 6.312, 15.362], [9.919, 6.466, 15.199], [9.833, 0.516, 20.042], [3.343, 6.574, 12.025], [6.894, 4.707, 16.724], [9.696, 1.406, 17.241], [7.017, 3.012, 18.572], [4.436, 8.865, 18.663], [1.748, 2.599, 13.385], [3.916, 2.672, 14.302], [6.834, 9.83, 14.15], [8.916, 3.742, 16.138], [2.749, 4.323, 15.272], [1.571, 3.102, 17.277], [1.623, 10.038, 13.388], [5.397, 10.333, 16.312], [3.291, 9.914, 16.949]]}, "run_times": ["melt and quench of 2 cells with the learned potential PET-MAD, 64 runs (164 atoms): 2,146 to 8,077 s each on 4 vCPUs (AMD EPYC, Intel Xeon).", "r²SCAN relaxation, 128 runs (164 atoms): 296 to 2,464 s each on 16 vCPUs (AMD EPYC, Intel Xeon).", "HSE06 single point, 4 runs (164 atoms): 992 to 1,272 s each on 16 vCPUs (Intel Xeon)."]}